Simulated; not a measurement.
{"material": "amorphous As₁₉Ge₆Se₇₅", "family": "infrared chalcogenide glasses", "design": {"base": "Se", "second": "As", "second_percent": 19, "third": "Ge", "third_percent": 6, "fourth": null, "fourth_percent": 0}, "nominal_atomic_percent": {"As": 19.0, "Ge": 6.0, "Se": 75.0}, "method": "One cell of this glass, which learned potentials quenched from the melt and DFT then relaxed. One cell's values scatter about the glass's. The melts were cooled under a load, which was chosen to bring six trial glasses near their measured densities. So fast a quench leaves more disorder than a real glass has, and the composition may really crystallise or unmix. VASP then calculated the cells in r²SCAN+rVV10 at one k-point, without spin. A cell counts as relaxed if no force is over 0.15 eV/Å. A learned potential proposes how the ions follow a strain or a field, and directions in which it slides are pinned. That can leave one cell's modulus a fifth too high. The moduli are Voigt's averages, an upper bound. Neighbours are counted within 0.4 Å of the sum of their covalent radii but not across four-membered rings, and their means are over the atoms. The mean bond length averages each kind of bond's median. The formation energy is from the elements' crystals and molecules, whose runs had their own cutoff and k-meshes, with no correction. The electrons' responses are plain r²SCAN's. The spectrum is of independent electrons on a finer mesh, with the empty bands raised by HSE06's shift. Tauc's line is fitted where α is 100,000 to 400,000 per cm. The index is at 1550 nm, from that spectrum alone. The index leaves out the defects' absorption, below the Tauc gap or under 0.25 eV in r²SCAN. A nearly gapless cell's index can be a fifth from the others'.", "check_against_measurements": {"summary": "Against measurements on chalcogenide films and glasses, this method's mean error, and its root-mean-square error in a change, were: density 3% low and 4% (32 cases, and 1 with no value); Young's modulus 14% low and 20% (32 cases); index 7% high and 11% (18 cases); dielectric constant κ 4% high and 24% (8 cases, and 2 with no value); Tauc gap 22% low and 29% (27 cases). Over amorphous materials of all sorts, they were 1% high and 2% for 50 bond lengths, and 1% high and 13% for 53 coordination numbers. Between like materials the Tauc gap did no better than predicting no change. There were too few cases to judge dielectric constant κ. No formation energy or thermal conductivity was compared.", "properties": {"density": {"bar": "met", "least_change_taken_as_resolved": "10%"}, "Young's modulus": {"bar": "missed, with an error in a change of 20%, against a bar of 13% and 44% for predicting no change", "least_change_taken_as_resolved": "22%"}, "refractive index": {"bar": "missed, with an error in a change of 11%, against a bar of 3.5% and 22% for predicting no change", "least_change_taken_as_resolved": "13%"}, "mean bond length": {"bar": "missed, with an error in a change of 2.7% among films, against a bar of 2% and 22% for predicting no change", "least_change_taken_as_resolved": "4%"}, "mean coordination number": {"bar": "missed, with an error in a change of 13% (15% among films), against a bar of 10% and 69% for predicting no change", "least_change_taken_as_resolved": "17%"}}, "failed": {"Tauc gap, between like materials": "an error in a change of 29%, against a bar of 9% and 24% for predicting no change"}}, "atoms_in_the_cell": {"As": 18, "Ge": 6, "Se": 73}, "density_g_per_cm3": 4.314, "youngs_modulus_gpa": 11.639, "mean_coordination": 2.309, "mean_bond_length_angstrom": 2.394, "formation_energy_ev_per_atom": -0.038, "static_dielectric_constant": 8.351, "refractive_index": 2.635, "tauc_gap_ev": 1.66, "bulk_modulus_gpa": 10.831, "shear_modulus_gpa": 4.406, "electronic_dielectric_constant": 6.719, "hse06_gap_between_levels_at_gamma_ev": 1.808, "failures": [], "structure_from_the_learned_potential": {"cubic_cell_side_angstrom": 14.243, "positions_angstrom": {"As": [[4.668, 10.366, 11.783], [10.265, 7.485, 0.738], [12.995, 6.251, 2.293], [4.036, 1.717, 9.367], [3.899, 5.311, 6.731], [5.552, 8.958, 5.353], [4.91, 5.31, 12.24], [12.335, 11.759, 8.96], [1.912, 14.122, 2.03], [9.622, 12.537, 6.135], [2.91, 12.064, 4.693], [1.268, 3.621, 2.134], [14.183, 4.899, 10.453], [11.449, 13.084, 12.599], [5.931, 12.6, 9.234], [7.635, 3.11, 13.162], [12.347, 10.504, 5.582], [7.566, 1.699, 9.503]], "Ge": [[11.659, 4.655, 5.798], [8.18, 1.135, 1.593], [0.775, 2.949, 12.815], [4.728, 2.334, 2.181], [7.848, 5.107, 9.877], [11.29, 6.038, 8.968]], "Se": [[2.769, 1.566, 12.784], [9.428, 13.391, 1.083], [6.478, 11.149, 4.819], [7.956, 1.086, 3.986], [6.487, 5.026, 14.034], [13.958, 11.152, 7.236], [1.045, 5.966, 1.622], [3.048, 7.476, 7.423], [7.168, 10.869, 8.125], [7.132, 3.632, 8.143], [1.792, 10.427, 1.328], [3.139, 3.92, 9.687], [13.08, 8.708, 2.147], [13.656, 1.816, 4.837], [13.902, 2.582, 0.647], [5.314, 9.329, 7.721], [9.044, 9.702, 12.315], [6.188, 11.027, 2.523], [13.598, 2.603, 10.975], [9.79, 13.356, 9.678], [13.874, 4.149, 5.037], [2.056, 4.023, 7.59], [3.427, 0.95, 3.591], [10.322, 10.357, 6.926], [5.718, 1.88, 11.076], [7.447, 7.57, 5.877], [2.205, 0.723, 6.991], [0.83, 12.981, 3.825], [2.548, 0.417, 10.746], [5.64, 12.31, 12.817], [11.524, 0.021, 0.436], [11.426, 7.014, 5.697], [2.708, 9.099, 2.976], [8.989, 7.425, 12.948], [8.432, 7.243, 3.766], [3.291, 3.636, 0.787], [10.214, 1.658, 4.258], [12.681, 7.458, 7.651], [10.083, 4.033, 4.144], [9.224, 3.109, 0.777], [9.405, 9.404, 3.531], [8.38, 10.259, 1.692], [5.203, 8.964, 13.664], [0.918, 8.276, 10.189], [13.809, 13.343, 12.168], [1.548, 10.543, 10.084], [10.688, 14.19, 7.626], [12.165, 6.099, 11.129], [11.465, 12.565, 4.573], [11.419, 3.844, 8.025], [2.937, 5.662, 4.55], [9.074, 6.828, 8.794], [2.844, 12.701, 7.032], [14.097, 0.953, 6.97], [3.715, 7.194, 13.225], [13.734, 13.556, 9.825], [9.212, 4.074, 11.538], [10.484, 0.645, 11.32], [11.777, 9.295, 0.267], [2.37, 11.014, 12.208], [10.282, 9.599, 10.361], [6.013, 3.794, 3.628], [1.021, 5.317, 12.575], [5.975, 0.926, 0.704], [4.925, 5.827, 3.296], [3.263, 12.267, 1.086], [3.008, 7.314, 9.801], [7.347, 12.695, 11.214], [11.819, 5.702, 0.28], [12.554, 10.149, 10.774], [1.961, 9.889, 5.088], [6.708, 0.172, 7.829], [6.175, 6.606, 10.66]]}}, "structure_relaxed_by_dft": {"cubic_cell_side_angstrom": 14.27, "positions_angstrom": {"As": [[4.73, 10.289, 11.787], [10.314, 7.58, 0.843], [13.032, 6.27, 2.316], [4.053, 1.629, 9.34], [4.018, 5.359, 6.614], [5.584, 9.19, 5.478], [4.951, 5.247, 12.219], [12.367, 11.627, 9.121], [1.902, 0.011, 2.163], [9.65, 12.645, 6.191], [2.816, 12.053, 4.809], [1.289, 3.617, 2.113], [14.247, 4.753, 10.331], [11.508, 13.074, 12.728], [5.948, 12.626, 9.335], [7.727, 3.065, 13.123], [12.34, 10.63, 5.568], [7.608, 1.671, 9.599]], "Ge": [[11.601, 4.693, 5.753], [8.187, 0.975, 1.528], [0.784, 2.869, 12.808], [4.808, 2.31, 2.113], [7.957, 5.096, 9.929], [11.355, 6.028, 8.928]], "Se": [[2.794, 1.508, 12.779], [9.486, 13.246, 1.164], [6.628, 11.384, 5.102], [7.885, 1.024, 3.916], [6.531, 4.951, 14.035], [13.928, 11.143, 7.299], [1.042, 5.961, 1.578], [3.125, 7.5, 7.364], [7.258, 10.843, 8.382], [7.342, 3.595, 8.178], [1.603, 10.57, 1.348], [3.093, 3.83, 9.532], [13.006, 8.758, 2.206], [13.468, 1.77, 5.03], [13.935, 2.573, 0.63], [5.41, 9.348, 7.883], [9.197, 9.704, 12.247], [5.884, 11.714, 2.956], [13.625, 2.488, 10.982], [9.771, 13.244, 9.821], [13.766, 4.096, 4.882], [2.157, 4.049, 7.373], [3.597, 0.957, 3.631], [10.269, 10.384, 6.81], [5.694, 1.992, 11.081], [7.531, 7.815, 5.822], [2.262, 0.777, 6.941], [0.834, 13.119, 3.953], [2.6, 0.323, 10.759], [5.606, 12.244, 12.904], [11.566, 14.198, 0.572], [11.349, 7.058, 5.671], [2.697, 9.249, 2.929], [8.83, 7.596, 13.199], [8.412, 7.614, 3.667], [3.333, 3.626, 0.774], [10.1, 1.693, 4.325], [12.684, 7.475, 7.581], [9.925, 4.08, 4.199], [9.296, 2.929, 0.713], [9.13, 9.839, 3.108], [7.543, 10.463, 1.6], [5.151, 8.893, 13.712], [0.946, 8.267, 10.05], [13.884, 13.318, 12.228], [1.738, 10.489, 9.907], [10.845, 14.042, 7.826], [12.322, 6.059, 11.061], [11.541, 12.783, 4.688], [11.494, 3.833, 7.975], [3.06, 5.734, 4.425], [9.126, 6.822, 8.785], [2.779, 12.769, 7.151], [14.2, 1.148, 7.175], [3.713, 7.113, 13.207], [13.705, 13.514, 9.898], [9.348, 4.14, 11.606], [10.446, 0.543, 11.427], [11.899, 9.273, 0.211], [2.414, 10.926, 12.082], [10.65, 9.217, 10.466], [6.114, 3.775, 3.542], [1.095, 5.212, 12.434], [5.988, 0.873, 0.583], [5.063, 5.834, 3.192], [3.008, 12.408, 0.97], [2.999, 7.181, 9.72], [7.3, 12.859, 11.36], [11.818, 5.726, 0.339], [12.801, 10.06, 10.945], [1.809, 9.87, 5.036], [6.787, 0.135, 7.913], [6.237, 6.57, 10.662]]}}, "run_times": ["melt and quench on a learned NEP in LAMMPS, and an anneal on PET-MAD-S 1.6, 6 runs (97 to 103 atoms): 1,059 to 1,240 s each on 4 vCPUs (AMD EPYC).", "r²SCAN+rVV10 relaxation in VASP, 6 runs (97 to 103 atoms): 717 to 1,673 s each on 16 vCPUs (AMD EPYC, Intel Xeon).", "r²SCAN response to a field in VASP, 4 runs (97 to 103 atoms): 935 to 3,895 s each on 16 vCPUs (AMD EPYC, Intel Xeon).", "r²SCAN+rVV10 force constants in VASP, 4 runs (97 to 103 atoms): 486 to 1,471 s each on 16 vCPUs (AMD EPYC, Intel Xeon).", "r²SCAN+rVV10 elastic constants in VASP, 6 runs (97 to 103 atoms): 593 to 1,098 s each on 16 vCPUs (AMD EPYC, Intel Xeon).", "HSE06 levels in VASP, 4 runs (97 to 103 atoms): 169 to 239 s each on 16 vCPUs (AMD EPYC, Intel Xeon).", "r²SCAN optical spectrum in VASP, 4 runs (97 to 103 atoms): 418 to 599 s each on 16 vCPUs (AMD EPYC, Intel Xeon)."]}